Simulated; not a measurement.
{"formula": "GdPdBi", "space_group": "F-43m", "property": "relaxed structure and ground state", "method": {"name": "revPBE", "program": "dft", "in_general": "The crystal is relaxed with density functional theory in a plane-wave PAW code, using revPBE, a GGA functional, with spin. DFT starts from a learned potential's guess (PET-MAD or PET-OMat) where that lies near the starting structure, and from the starting structure too where the guess goes far. A few collinear magnetic orders are tried wherever a moment survives, and the relaxation keeps the starting symmetry unless such an order lowers it. All this is at 0 K, for perfectly ordered crystals, without zero-point energy, spin–orbit coupling, a Hubbard U or long-range dispersion forces."}, "caution": "Some of these results are doubtful; see the notes after them.", "values": {"volume_Å3_per_atom": 26.53, "density_g_per_cm3": 9.86, "formation_energy_eV_per_atom": -0.926, "band_gap_eV": 0.0, "magnetic_order": "antiferromagnetic", "net_spin_moment_μB_per_formula_unit": 0.0, "largest_atomic_spin_moment_μB": 6.96}, "structure": {"cell": {"a": 6.829}, "sites": [["Gd", "4a", 0, 0, 0], ["Pd", "4c", 0.25, 0.25, 0.25], ["Bi", "4b", 0.5, 0.5, 0.5]], "relaxed_in": "revPBE", "starting_structure": "a calculated one from the Materials Project", "before_relaxation": {"space_group": "F-43m", "cell": {"a": 6.736}, "sites": [["Gd", "4a", 0, 0, 0], ["Pd", "4c", 0.25, 0.25, 0.25], ["Bi", "4b", 0.5, 0.5, 0.5]]}}, "notes_on_the_results": {"notes": ["Relaxed GdPdBi: space group F-43m, 3 atoms in the primitive cell, 26.53 Å³ per atom, 9.86 g/cm³", "Neighbours: Gd has 4 Pd at 2.96 Å and 6 Bi at 3.41 Å. Pd has 4 Gd at 2.96 Å and 4 Bi at 2.96 Å. Bi has 4 Pd at 2.96 Å and 6 Gd at 3.41 Å.", "Formation energy: −0.926 eV per atom, from ferromagnetic hcp Gd (space group P6_3/mmc), fcc Pd (space group Fm-3m, ferromagnetic in revPBE, unlike the real metal) and rhombohedral Bi (space group R-3m).", "Magnetism: undecided, since the lowest states are too close to rank with confidence. One has a net moment of 7.0 μB per formula unit, and the results here are for another, which is antiferromagnetic, with no net moment. Spins are opposed in half of the Gd–Gd pairs at 4.83 Å and in all at 6.83 Å. The spins form alternating (111) layers, 3.9 Å apart. The moments within atomic spheres, whose radii are about 0.4 of each atom's shortest bond and so grow with it, are Gd ±6.96 μB.", "This is the lowest state found from four collinear starts. On the structure relaxed from parallel spins, rougher runs with fewer k-points give the states these energies in meV per Gd, by the share of Gd–Gd pairs that are opposed: this order (half at 4.83 Å and all at 6.83 Å), −3.4; 2/3 at 4.83 Å and 1/3 at 6.83 Å, −1.1; 2/3 at 4.83 Å and none at 6.83 Å, −0.1; parallel, 0. With the full k-points, and relaxed only where that promised a gain, this state lies 3.7 meV per Gd below parallel spins. This order promised next to none, so its structure is the one to which the parallel start relaxed.", "Band gap (revPBE): none, or under 0.05 eV, as the valence and conduction bands touch or nearly do. The density of states at the Fermi level, averaged over about 0.1 eV, is 0.03 per eV per atom."]}, "run_times": {"this_calculation": ["revPBE single point, 7 runs (spin-polarised): from 3 s (3 atoms, 432 k-points, light settings) to 23 s (6 atoms, 1,372 k-points) on 4 vCPUs (AMD EPYC), summing to 67 s.", "revPBE relaxation, 2 runs (3 atoms, spin-polarised): 5 s (8×8×8 k-mesh, 4 steps) and 12 s (14×14×14 k-mesh, 2 steps) on 4 vCPUs (AMD EPYC).", "revPBE single point with band energies, 2 runs (6 atoms, 1,372 k-points, spin-polarised): 31 s (bands at 154 k-points) and 37 s (bands at 522 k-points) on 16 vCPUs.", "revPBE single point with band energies (6 atoms, 1,372 k-points, bands at 3 k-points, spin-polarised): 21 s on 4 vCPUs (AMD EPYC).", "Together these used 25 vCPU-minutes."]}}